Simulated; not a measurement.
{"series": "Light impurities in ZrC, between the sites", "what_changes": "the guest", "about": "These values are gathered from the members' own records, and the series may have further members that aren't given here. A pair of members is compared in the methods that have both. The methods disagree on it if two put it in opposite orders, each by more than any stated margin, and it's otherwise too close to tell if one is within that margin. Signs are counted likewise. A percentage is null where the mean size is within the margin. Agreement between methods doesn't show that they're right.", "quantities": [{"quantity": "the static solution energy from the guest's element, in eV", "methods_and_checks": ["Calculated in VASP, in an ideal crystal, at r²SCAN's structures, which began from learned potentials' searches. The other methods are single points. We found no sound measurement for this sort of guest and host, so these values are unchecked."], "members": [{"member": "H", "note": "The guest's element is taken as H₂ gas.", "r²SCAN": 0.58, "r²SCAN+rVV10": 0.55, "PBEsol": 0.51, "RPBE": 0.76}, {"member": "B", "note": "The guest's element is taken as α-rhombohedral B.", "r²SCAN": 2.55, "r²SCAN+rVV10": 2.56, "PBEsol": 2.38, "RPBE": 2.39}, {"member": "N", "note": "The guest's element is taken as N₂ gas. In its lowest form the guest has taken a host atom's site, and pushed that atom out. In the lowest interstitial at least one of the host's atoms has left its own site, which may take a high barrier. The values assume that such an atom stays near, though it may go off altogether and leave the guest with a vacancy. By the quicker settings, the guest in the undisturbed crystal lies about 1.6 eV higher, and would have a higher solution energy, a stronger binding to vacancies and perhaps a lower barrier, by up to that much. Its own record lists a doubt.", "r²SCAN": 1.14, "r²SCAN+rVV10": 1.07, "PBEsol": 1.12, "RPBE": 1.64}, {"member": "O", "note": "The guest's element is taken as O₂ gas. In its lowest form the guest has taken a host atom's site, and pushed that atom out.", "r²SCAN": -1.34, "r²SCAN+rVV10": -1.37, "PBEsol": -1.05, "RPBE": -0.72}, {"member": "F", "note": "The guest's element is taken as F₂ gas. In its lowest form the guest has taken a host atom's site, and pushed that atom out.", "r²SCAN": -0.91, "r²SCAN+rVV10": -0.93, "PBEsol": -0.65, "RPBE": -0.38}, {"member": "Cl", "note": "The guest's element is taken as Cl₂ gas. In its lowest form the guest has taken a host atom's site, and pushed that atom out.", "r²SCAN": 2.65, "r²SCAN+rVV10": 2.57, "PBEsol": 2.84, "RPBE": 3.21}], "agreement": {"margin": 0.03, "all methods": {"on_each_member's_sign": {"agree": 6, "disagree": 0}, "on_each_pair's_order": {"agree": 14, "disagree": 0, "too_close_to_tell": 1}}, "r²SCAN+rVV10 against r²SCAN": {"on_each_member's_sign": {"agree": 6, "disagree": 0}, "on_each_pair's_order": {"agree": 14, "disagree": 0, "too_close_to_tell": 1}, "mean_difference": -0.0367, "mean_absolute_difference_as_percent_of_the_mean_size": 2.6, "mean_absolute_difference_in_changes_between_members_as_percent_of_their_mean_size": 1.9}, "PBEsol against r²SCAN": {"on_each_member's_sign": {"agree": 6, "disagree": 0}, "on_each_pair's_order": {"agree": 15, "disagree": 0}, "mean_difference": 0.08, "mean_absolute_difference_as_percent_of_the_mean_size": 10.9, "mean_absolute_difference_in_changes_between_members_as_percent_of_their_mean_size": 11.3}, "RPBE against r²SCAN": {"on_each_member's_sign": {"agree": 6, "disagree": 0}, "on_each_pair's_order": {"agree": 15, "disagree": 0}, "mean_difference": 0.372, "mean_absolute_difference_as_percent_of_the_mean_size": 27.8, "mean_absolute_difference_in_changes_between_members_as_percent_of_their_mean_size": 16.4}}}, {"quantity": "the static migration barrier in the easiest direction, in eV", "methods_and_checks": [{"for": ["H"], "about": "Calculated in VASP, in an ideal crystal, at r²SCAN's structures, which began from learned potentials' searches. The other methods are single points. A check against measurements of hydrogen in compounds had too few cases for a verdict."}, {"for": ["B", "N", "O"], "about": "Calculated in VASP, in an ideal crystal, at r²SCAN's structures, which began from learned potentials' searches. The other methods are single points. A check against measurements of B, C, N or O in compounds had too few cases for a verdict."}, {"for": ["F", "Cl"], "about": "Calculated in VASP, in an ideal crystal, at r²SCAN's structures, which began from learned potentials' searches. The other methods are single points. We found no sound measurement for this sort of guest and host, so these values are unchecked."}], "members": [{"member": "H", "note": "With vacancies in equilibrium, r²SCAN has at most about 10^-5 of the guests as interstitials at 400 °C.", "r²SCAN": 0.75, "r²SCAN+rVV10": 0.72, "PBEsol": 0.51, "RPBE": 0.64}, {"member": "B", "note": "With vacancies in equilibrium, r²SCAN has at most about 10^-9 of the guests as interstitials at 400 °C.", "r²SCAN": 0.38, "r²SCAN+rVV10": 0.41, "PBEsol": 0.64, "RPBE": 0.46}, {"member": "N", "note": "In its lowest form the guest has taken a host atom's site, and pushed that atom out. In the lowest interstitial at least one of the host's atoms has left its own site, which may take a high barrier. The values assume that such an atom stays near, though it may go off altogether and leave the guest with a vacancy. By the quicker settings, the guest in the undisturbed crystal lies about 1.6 eV higher, and would have a higher solution energy, a stronger binding to vacancies and perhaps a lower barrier, by up to that much. With vacancies in equilibrium, r²SCAN has at most about 10^-24 of the guests as interstitials at 400 °C. Its own record lists a doubt.", "r²SCAN": 2.41, "r²SCAN+rVV10": 2.37, "PBEsol": 2.12, "RPBE": 2.21}, {"member": "O", "note": "In its lowest form the guest has taken a host atom's site, and pushed that atom out. With vacancies in equilibrium, r²SCAN has at most about 10^-24 of the guests as interstitials at 400 °C.", "r²SCAN": 2.71, "r²SCAN+rVV10": 2.65, "PBEsol": 2.44, "RPBE": 2.56}, {"member": "F", "note": "In its lowest form the guest has taken a host atom's site, and pushed that atom out. With vacancies in equilibrium, r²SCAN has at most about 10^-22 of the guests as interstitials at 400 °C.", "r²SCAN": 3.23, "r²SCAN+rVV10": 3.2, "PBEsol": 3.35, "RPBE": 3.27}, {"member": "Cl", "note": "In its lowest form the guest has taken a host atom's site, and pushed that atom out. With vacancies in equilibrium, r²SCAN has at most about 10^-22 of the guests as interstitials at 400 °C. Its own record lists a doubt.", "r²SCAN": 5.74, "r²SCAN+rVV10": 5.7, "PBEsol": 5.34, "RPBE": 5.33}], "agreement": {"margin": 0.03, "all methods": {"on_each_member's_sign": {"agree": 6, "disagree": 0}, "on_each_pair's_order": {"agree": 14, "disagree": 1}}, "r²SCAN+rVV10 against r²SCAN": {"on_each_member's_sign": {"agree": 6, "disagree": 0}, "on_each_pair's_order": {"agree": 15, "disagree": 0}, "mean_difference": -0.0283, "mean_absolute_difference_as_percent_of_the_mean_size": 1.5, "mean_absolute_difference_in_changes_between_members_as_percent_of_their_mean_size": 1.4}, "PBEsol against r²SCAN": {"on_each_member's_sign": {"agree": 6, "disagree": 0}, "on_each_pair's_order": {"agree": 14, "disagree": 1}, "mean_difference": -0.137, "mean_absolute_difference_as_percent_of_the_mean_size": 10.4, "mean_absolute_difference_in_changes_between_members_as_percent_of_their_mean_size": 13.2}, "RPBE against r²SCAN": {"on_each_member's_sign": {"agree": 6, "disagree": 0}, "on_each_pair's_order": {"agree": 15, "disagree": 0}, "mean_difference": -0.125, "mean_absolute_difference_as_percent_of_the_mean_size": 6.5, "mean_absolute_difference_in_changes_between_members_as_percent_of_their_mean_size": 9.3}}}, {"quantity": "log₁₀ of a lone interstitial's diffusivity in m²/s, in the fastest direction at 400 °C, by transition-state theory with the guest's own vibrations", "methods_and_checks": [{"for": ["H"], "about": "Calculated in VASP, in an ideal crystal, at r²SCAN's structures, which began from learned potentials' searches. The other methods are single points. A check against measurements of hydrogen in compounds had too few cases for a verdict."}, {"for": ["B", "N", "O"], "about": "Calculated in VASP, in an ideal crystal, at r²SCAN's structures, which began from learned potentials' searches. The other methods are single points. A check against measurements of B, C, N or O in compounds had too few cases for a verdict."}, {"for": ["F", "Cl"], "about": "Calculated in VASP, in an ideal crystal, at r²SCAN's structures, which began from learned potentials' searches. The other methods are single points. We found no sound measurement for this sort of guest and host, so these values are unchecked."}], "members": [{"member": "H", "note": "With vacancies in equilibrium, r²SCAN has at most about 10^-5 of the guests as interstitials at 400 °C.", "r²SCAN": -11.7, "r²SCAN+rVV10": -11.5, "PBEsol": -9.9, "RPBE": -10.9}, {"member": "B", "note": "With vacancies in equilibrium, r²SCAN has at most about 10^-9 of the guests as interstitials at 400 °C.", "r²SCAN": -9.8, "r²SCAN+rVV10": -10.1, "PBEsol": -11.8, "RPBE": -10.4}, {"member": "N", "note": "In its lowest form the guest has taken a host atom's site, and pushed that atom out. In the lowest interstitial at least one of the host's atoms has left its own site, which may take a high barrier. The values assume that such an atom stays near, though it may go off altogether and leave the guest with a vacancy. By the quicker settings, the guest in the undisturbed crystal lies about 1.6 eV higher, and would have a higher solution energy, a stronger binding to vacancies and perhaps a lower barrier, by up to that much. With vacancies in equilibrium, r²SCAN has at most about 10^-24 of the guests as interstitials at 400 °C. Its own record lists a doubt.", "r²SCAN": -25.7, "r²SCAN+rVV10": -25.4, "PBEsol": -23.5, "RPBE": -24.3}, {"member": "O", "note": "In its lowest form the guest has taken a host atom's site, and pushed that atom out. With vacancies in equilibrium, r²SCAN has at most about 10^-24 of the guests as interstitials at 400 °C.", "r²SCAN": -28.1, "r²SCAN+rVV10": -27.6, "PBEsol": -26.1, "RPBE": -27.0}, {"member": "F", "note": "In its lowest form the guest has taken a host atom's site, and pushed that atom out. With vacancies in equilibrium, r²SCAN has at most about 10^-22 of the guests as interstitials at 400 °C.", "r²SCAN": -31.9, "r²SCAN+rVV10": -31.7, "PBEsol": -32.8, "RPBE": -32.2}, {"member": "Cl", "note": "In its lowest form the guest has taken a host atom's site, and pushed that atom out. With vacancies in equilibrium, r²SCAN has at most about 10^-22 of the guests as interstitials at 400 °C. Its own record lists a doubt.", "r²SCAN": -50.7, "r²SCAN+rVV10": -50.5, "PBEsol": -48.1, "RPBE": -47.8}], "agreement": {"margin": 0.3, "all methods": {"on_each_member's_sign": {"agree": 6, "disagree": 0}, "on_each_pair's_order": {"agree": 14, "disagree": 1}}, "r²SCAN+rVV10 against r²SCAN": {"on_each_member's_sign": {"agree": 6, "disagree": 0}, "on_each_pair's_order": {"agree": 15, "disagree": 0}, "mean_difference": 0.183, "mean_absolute_difference_as_percent_of_the_mean_size": 1.1, "mean_absolute_difference_in_changes_between_members_as_percent_of_their_mean_size": 1.6}, "PBEsol against r²SCAN": {"on_each_member's_sign": {"agree": 6, "disagree": 0}, "on_each_pair's_order": {"agree": 14, "disagree": 1}, "mean_difference": 0.95, "mean_absolute_difference_as_percent_of_the_mean_size": 7.3, "mean_absolute_difference_in_changes_between_members_as_percent_of_their_mean_size": 12.1}, "RPBE against r²SCAN": {"on_each_member's_sign": {"agree": 6, "disagree": 0}, "on_each_pair's_order": {"agree": 15, "disagree": 0}, "mean_difference": 0.883, "mean_absolute_difference_as_percent_of_the_mean_size": 4.5, "mean_absolute_difference_in_changes_between_members_as_percent_of_their_mean_size": 8.6}}}]}